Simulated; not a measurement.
{"title": "On MgF₂(110), one Mg atom takes 1 CH₃COO in exchange for the surface's halide", "sort": "ligand exchange", "process": "A model of a step in thermal atomic layer etching. Materials and reagents are varied systematically, so this pair needn't be a known or workable etch.", "surface": "MgF₂(110). The reacting atom is one of the top Mg atoms, chosen for its low coordination. It starts with 5 F as neighbours, of which no F is terminal.", "notation": "Each energy is that of its equation's right side less the left, so it's negative where energy is released. What isn't in square brackets is a gas.", "series": [{"series": "On fluorides and fluorinated surfaces, a metal atom takes 1 CH₃COO in exchange for the surface's halide", "what_changes": "the surface", "here": "MgF₂(110)"}, {"series": "On MgF₂(110), one Mg atom takes 1 of an anionic ligand in exchange for the surface's halide", "what_changes": "the ligand", "here": "CH₃COO"}, {"series": "On MgF₂(110), one Mg atom takes one CH₃COO after another", "what_changes": "their number", "here": 1}], "method": {"slab": "The slab was cut from the crystal, at r²SCAN+rVV10's lattice, as a stoichiometric and nonpolar one whose ending the learned potential PET-MAD chose. Both its sides were relaxed in r²SCAN+rVV10 before its lowest atoms were held. For this record DFT relaxed all but the 40 held atoms of the slab's 144 (Mg₄₈F₉₆), in a periodic cell of 13.02 by 13.78 Å at 62° (1.58 nm²) that is 30 Å high.", "dft": "Plane-wave PAW DFT in our DFT code, with a cutoff of 570 eV (around which the plane waves fade out), the Γ point alone, Gaussian smearing of 0.02 eV and a dipole correction. Each gas is one molecule in a box, at the same cutoff. Structures were converged on r²SCAN+rVV10's own forces, to 0.03 eV/Å unless a doubt says otherwise, by our optimiser, in which a learned potential only chooses the next point. Each energy is then a single point with a search for lower electronic states, magnetic ones included. The values in HSE06-D3(BJ), rev-vdW-DF2, RPBE and ωB97M-V are such single points on r²SCAN+rVV10's structures, and not those methods' own minima or saddles. RPBE has no dispersion term, so can put a state that dispersion binds, as it does a large adsorbed molecule, far too high.", "search": "Each changed surface was searched with the potential PET-MAD-S 1.6, learned from r²SCAN without spin, with D3(BJ) added, in 144 to 528 relaxations from random starts, short hot dynamics, ligands placed anew and hops of anions. Only forms in which every ligand is whole and bonded to the reacting atom, and no other metal atom has moved by over 1.6 Å, were counted. Those counts include a deeper search, from new starts and with more moves of anions, for the surface without its Mg atom and 2 F. The vacancy was also searched without the limit on moves. Molecules' shapes and spins were searched with the learned potential OrbMol-v2. DFT relaxed the lowest one or few of each, and its own lowest is given. A lower form may exist.", "crystal": "The bulk crystal is MgF₂ in the space group P4_2/mnm, relaxed in r²SCAN+rVV10, with a 5×5×7 mesh of k-points."}, "known_errors": ["This sort missed our check against the temperatures at which chlorosilanes and TiCl₄ begin to etch fluoride powders, which tests only an order. Over 17 cases, the energy of an atom's whole removal from one flat face in r²SCAN+rVV10 put 28 of 38 like pairs (74%) in the measured order, where the mark was 75% and chance gives 50%. Those cases rest on seven slabs, and no other ligand or sort of surface was tested.", "A search with twice the effort and another seed led DFT to a form of one of the changed surfaces over 0.1 eV lower in 11 of 46 repeated cases (by up to 1.33 eV). Those repeats were made without any deeper search. On halides, slabs with 1.5 to 2.1 times the atoms changed 12 cases' energies by 0.076 eV on average (2.1% of their mean size), and by at most 0.22. VASP, on the same structures and where it found the same total moments, changed 26 cases' energies by 0.035 eV on average (1.3% of their mean size), and by at most 0.18. A finer k-mesh changed 24 cases' energies by 0.007 eV on average (0.2% of their mean size), and by at most 0.08.", "With two or more ligands on the atom, one search alone can miss a far lower form. ", "Molecules and crystals passed our check of the changes between like cases, against measured or tabulated enthalpies, which include the vibrations that these energies lack. r²SCAN+rVV10's mean errors, with their shares of the enthalpies' mean size, were 0.17 eV (5%) for 19 sublimations of halides, 0.10 eV (9%) for 13 gaseous dimers and adducts, 0.31 eV (33%) for 9 gas reactions that each exchange two to four F for Cl (half of it from InF₃ alone) and 0.33 eV (35%) for 4 reactions that form gaseous acetylacetonates. In the first two groups its values mostly lie above the enthalpies. On r²SCAN+rVV10's structures the four shares were 4, 8, 50 and 52% in HSE06-D3(BJ); 11, 10, 39 and 46% in rev-vdW-DF2; 43, 42, 41 and 53% in RPBE; 4, 5, 35 and 24% in ωB97M-V.", "Energies are electronic ones, extrapolated to no smearing, with no zero-point, thermal or entropy terms and no spin–orbit coupling. They hold for this slab and coverage, and the slab's size wasn't varied for this case.", "These are differences between minima. No barrier was calculated, nor any decomposition of the ligands, and each gas is the one written molecule, though some would condense or form larger ones."], "values": [{"quantity": "energy to take up the last ligand from its acid", "definition": "[the starting surface] + CH₃COOH → [the surface with 1 CH₃COO on its Mg atom and 1 F fewer] + HF", "eV": {"r²SCAN+rVV10": -0.46, "HSE06-D3(BJ)": -0.48, "rev-vdW-DF2": -0.37, "RPBE": 0.07, "ωB97M-V": -0.51}, "agreement": "The 4 methods with dispersion agree on the sign, and span 0.14 eV, or 30% of r²SCAN+rVV10's value. RPBE, without dispersion, has the opposite sign to r²SCAN+rVV10."}, {"quantity": "energy for the atom to leave with its ligands", "definition": "[the surface with 1 CH₃COO on its Mg atom and 1 F fewer] → [the surface without its Mg atom and 2 F] + MgF(CH₃COO)", "eV": {"r²SCAN+rVV10": 6.19, "HSE06-D3(BJ)": 5.93, "rev-vdW-DF2": 5.39, "RPBE": 3.95, "ωB97M-V": 6.0}, "agreement": "The 4 methods with dispersion agree on the sign, and span 0.80 eV, or 13% of r²SCAN+rVV10's value. RPBE, without dispersion, has the same sign as r²SCAN+rVV10."}, {"quantity": "energy for the atom to leave as its plain halide", "definition": "[the starting surface] → [the surface without its Mg atom and 2 F] + MgF₂", "eV": {"r²SCAN+rVV10": 6.21, "HSE06-D3(BJ)": 5.95, "rev-vdW-DF2": 5.42, "RPBE": 4.37, "ωB97M-V": 5.95}, "agreement": "The 4 methods with dispersion agree on the sign, and span 0.79 eV, or 13% of r²SCAN+rVV10's value. RPBE, without dispersion, has the same sign as r²SCAN+rVV10."}, {"quantity": "energy of the whole removal from this site", "definition": "[the starting surface] + CH₃COOH → [the surface without its Mg atom and 2 F] + MgF(CH₃COO) + HF", "eV": {"r²SCAN+rVV10": 5.72, "HSE06-D3(BJ)": 5.45, "rev-vdW-DF2": 5.02, "RPBE": 4.02, "ωB97M-V": 5.49}, "agreement": "The 4 methods with dispersion agree on the sign, and span 0.70 eV, or 12% of r²SCAN+rVV10's value. RPBE, without dispersion, has the same sign as r²SCAN+rVV10."}, {"quantity": "energy of the vacancy's healing", "definition": "[the surface without its Mg atom and 2 F] → [the surface without its Mg atom and 2 F, with its other metal atoms free to change sites]", "eV": {"HSE06-D3(BJ)": -0.99, "rev-vdW-DF2": -1.0, "RPBE": -0.99, "ωB97M-V": -1.03}}, {"quantity": "energy of the whole removal from the bulk crystal", "definition": "[one Mg atom's share of the bulk crystal] + CH₃COOH → MgF(CH₃COO) + HF", "eV": {"r²SCAN+rVV10": 3.89, "HSE06-D3(BJ)": 3.74, "rev-vdW-DF2": 3.41, "RPBE": 2.69, "ωB97M-V": 3.71}, "agreement": "The 4 methods with dispersion agree on the sign, and span 0.48 eV, or 12% of r²SCAN+rVV10's value. RPBE, without dispersion, has the same sign as r²SCAN+rVV10."}], "notes": ["The energies of leaving and removal are to the vacancy at the atom's own site. Adding the energy of healing gives them once its neighbours have moved."], "states": {"about": "All of these are r²SCAN+rVV10's, unless a key names another method. An atom's number is its place in the cell, and a bonded neighbour is any atom within about 1.3 times the sum of the covalent radii. A slab's gap and edges are those of the whole thin slab at its k-points, surface states and underside included, so they aren't the material's own. Where a molecule has no bound empty level, its LUMO is a state of its box. The dipole is the whole cell's, and is positive where its positive end is on top. Numbers differ from state to state. Positions are those of the reacting atom, its ligands and their bonded neighbours, or of the atoms around a vacancy, with the vacuum along +z.", "each": [{"state": "the starting surface", "formula": "Mg₄₈F₉₆", "bonded_neighbours_Å": {"Mg47": "F111 1.91, F96 1.96, F128 1.96, F121 1.96, F118 1.96"}, "bonds_that_tie_it_to_the_surface_Å": {"Mg47": [1.91, 1.96, 1.96, 1.96, 1.96]}, "bader_charges_e": {"Mg47": 1.8}, "gap_eV": {"r²SCAN+rVV10": 6.8, "HSE06-D3(BJ)": 8.13}, "band_edges_from_the_vacuum_eV": {"r²SCAN+rVV10": {"highest_filled": -9.19, "lowest_empty": -2.39}, "HSE06-D3(BJ)": {"highest_filled": -10.33, "lowest_empty": -2.2}}, "dipole_e_Å": 0.01, "positions_Å": "Mg47 3.25 3.04 13.72; F96 2.03 4.55 13.90; F111 3.25 3.04 11.81; F118 4.48 1.52 13.90; F121 4.49 4.55 13.90; F128 2.03 1.52 13.91"}, {"state": "the surface with 1 CH₃COO on its Mg atom and 1 F fewer", "formula": "Mg₄₈C₂H₃O₂F₉₅", "bonded_neighbours_Å": {"Mg47": "F96 2.00, F128 2.00, F111 2.01, F121 2.02, F118 2.02, O144 2.03"}, "bonds_that_tie_it_to_the_surface_Å": {"Mg47": [2.0, 2.0, 2.01, 2.02, 2.02]}, "ligands'_bonds_to_metal_atoms_Å": ["CH₃COO: O144–Mg47 2.03, O147–Mg34 2.06, O147–Mg36 2.06"], "rise_from_its_starting_place_Å": 0.15, "bader_charges_e": {"Mg47": 1.79, "O144": -1.31, "O147": -1.4, "sum over the ligands": -0.87}, "gap_eV": {"r²SCAN+rVV10": 5.71, "HSE06-D3(BJ)": 6.87}, "band_edges_from_the_vacuum_eV": {"r²SCAN+rVV10": {"highest_filled": -7.68, "lowest_empty": -1.97}, "HSE06-D3(BJ)": {"highest_filled": -8.65, "lowest_empty": -1.78}}, "dipole_e_Å": 0.38, "positions_Å": "Mg34 6.53 1.48 13.82; Mg36 6.52 4.59 13.83; Mg47 3.37 3.04 13.87; F96 2.07 4.56 13.96; F111 3.23 3.04 11.86; F118 4.56 1.42 13.62; F121 4.56 4.65 13.62; F128 2.08 1.51 13.96; O144 4.10 3.03 15.77; C145 5.31 3.02 16.05; C146 5.76 2.99 17.47; O147 6.25 3.03 15.15; H148 6.36 2.09 17.63; H149 4.91 2.99 18.15; H150 6.40 3.85 17.66"}, {"state": "CH₃COOH", "formula": "C₂H₄O₂", "bonded_neighbours_Å": {"H1": "O2 0.97"}, "bader_charges_e": {"H1": 0.59, "O5": -1.23}}, {"state": "HF", "formula": "HF", "bonded_neighbours_Å": {"H1": "F2 0.92"}, "bader_charges_e": {"H1": 0.72, "F2": -0.72}}, {"state": "the surface without its Mg atom and 2 F", "formula": "Mg₄₇F₉₄", "other_starts_relaxed_by_dft_lie_higher_by_eV": [0.09, 0.3], "bonded_neighbours_Å": {"F109": "Mg31 1.88, Mg29 1.89", "F94": "Mg47 1.87, Mg22 1.88", "F116": "Mg46 1.85, Mg34 1.88", "F125": "Mg20 1.86, Mg46 1.88", "Mg47": "F94 1.87, F131 1.89, F112 1.94, F97 2.03, F121 2.07", "Mg36": "F130 1.87, F131 1.88, F117 1.92, F119 2.04, F118 2.06", "Mg22": "F94 1.88, F127 1.89, F96 1.94, F126 1.98, F95 2.09", "Mg20": "F125 1.86, F133 1.90, F124 1.94, F126 1.99, F93 2.02"}, "gap_eV": {"r²SCAN+rVV10": 6.23, "HSE06-D3(BJ)": 7.53}, "dipole_e_Å": 0.28, "positions_Å": "Mg20 -0.02 1.34 13.72; Mg22 0.05 4.73 13.71; Mg36 6.48 4.38 13.76; Mg47 3.29 5.99 13.79; F94 1.91 4.73 13.98; F109 3.29 3.06 11.81; F116 4.62 1.34 13.96; F125 1.82 1.34 13.99"}, {"state": "MgF(CH₃COO)", "formula": "MgC₂H₃O₂F", "bonded_neighbours_Å": {"Mg1": "F2 1.75, O3 1.98, O6 1.99, C4 2.30"}, "bader_charges_e": {"Mg1": 1.76, "F2": -0.9, "O3": -1.33, "O6": -1.32}, "homo_lumo_gap_eV": {"r²SCAN+rVV10": 6.29, "HSE06-D3(BJ)": 7.4}, "positions_Å": "Mg1 8.88 10.25 8.10; F2 9.62 11.83 8.22; O3 8.10 8.86 6.91; C4 7.91 8.17 7.96; C5 7.29 6.81 7.85; O6 8.25 8.64 9.09; H7 6.39 6.88 7.24; H8 7.98 6.16 7.32; H9 7.06 6.40 8.83"}, {"state": "MgF₂", "formula": "MgF₂", "bonded_neighbours_Å": {"Mg1": "F3 1.74, F2 1.74"}, "bader_charges_e": {"Mg1": 1.78, "F3": -0.89}}, {"state": "the surface without its Mg atom and 2 F, with its other metal atoms free to change sites", "formula": "Mg₄₇F₉₄", "bonded_neighbours_Å": {"Mg22": "F95 1.91, F110 1.92, F120 1.97, F117 1.98, F127 1.99", "F110": "Mg22 1.92, Mg29 1.98, Mg31 1.99", "F117": "Mg46 1.95, Mg22 1.98, Mg34 2.05", "F95": "Mg22 1.91, Mg47 1.91", "F127": "Mg46 1.99, Mg22 1.99, Mg20 2.01", "F120": "Mg22 1.97, Mg47 1.97, Mg36 1.98", "Mg20": "F94 1.87, F133 1.90, F126 1.96, F93 2.01, F127 2.01", "Mg24": "F97 1.87, F128 1.90, F100 1.96, F99 2.01, F98 2.01"}, "gap_eV": {"r²SCAN+rVV10": 6.66, "HSE06-D3(BJ)": 7.96}, "dipole_e_Å": 0.46}]}, "run_times": ["r²SCAN+rVV10 relaxation in our DFT code, with the learned potential PET-MAD choosing the steps, 6 runs (141 to 150 atoms): 34 to 261 s each on 16 vCPUs (AMD EPYC, Intel Xeon).", "r²SCAN+rVV10 single point in our DFT code, with a search for lower electronic states, 6 runs (141 to 150 atoms): 56 to 147 s each on 16 vCPUs (AMD EPYC, Intel Xeon 6975P-C).", "search for low forms with the learned potential PET-MAD and D3(BJ), 5 runs (141 to 150 atoms): 2,195 to 3,923 s each on 16 vCPUs (AMD EPYC, Intel Xeon).", "search for low forms with the learned potential PET-MAD and D3(BJ) (144 atoms): 3,133 s on 32 vCPUs (AMD EPYC).", "rev-vdW-DF2 single point in our DFT code, with a search for lower electronic states, 4 runs (141 to 150 atoms): 37 to 167 s each on 16 vCPUs (AMD EPYC, Intel Xeon).", "RPBE single point in our DFT code, with a search for lower electronic states, 4 runs (141 to 150 atoms): 31 to 53 s each on 16 vCPUs (AMD EPYC).", "HSE06-D3(BJ) single point in our DFT code, with a search for lower electronic states (144 atoms): 17 s on one H100.", "ωB97M-V single point in our DFT code, with a search for lower electronic states, 3 runs (141 to 144 atoms): 32 to 34 s each on one H200.", "HSE06-D3(BJ) single point in our DFT code, with a search for lower electronic states (150 atoms): 701 s on 16 vCPUs (Intel Xeon).", "ωB97M-V single point in our DFT code, with a search for lower electronic states (150 atoms): 1,977 s on 16 vCPUs (Intel Xeon).", "search for a molecule's low forms with the learned potential OrbMol-v2, 4 runs (2 to 9 atoms): 14 to 20 s each on 8 vCPUs (AMD EPYC, Intel Xeon).", "r²SCAN+rVV10 relaxation of a molecule in our DFT code, with the learned potential OrbMol-v2 choosing the steps, 4 runs (2 to 9 atoms): 12 to 34 s each on 16 vCPUs (AMD EPYC, Intel Xeon).", "r²SCAN+rVV10 single point of a molecule in our DFT code, with a search for lower electronic states, 4 runs (2 to 9 atoms): 31 to 49 s each on 8 vCPUs (AMD EPYC).", "rev-vdW-DF2 single point of a molecule in our DFT code, with a search for lower electronic states, 4 runs (2 to 9 atoms): 17 to 44 s each on 8 vCPUs (AMD EPYC).", "RPBE single point of a molecule in our DFT code, with a search for lower electronic states, 4 runs (2 to 9 atoms): 9 to 22 s each on 8 vCPUs (AMD EPYC).", "HSE06-D3(BJ) single point of a molecule in our DFT code, with a search for lower electronic states, 4 runs (2 to 9 atoms): 19 to 51 s each on 8 vCPUs (AMD EPYC).", "ωB97M-V single point of a molecule in our DFT code, with a search for lower electronic states, 3 runs (2 to 8 atoms): 62 to 117 s each on 8 vCPUs (AMD EPYC).", "HSE06-D3(BJ) single point in our DFT code, with a search for lower electronic states, 2 runs (141 atoms): 14 to 17 s each on one H200.", "a run of our DFT code that needed more memory (9 atoms): 36 s on 8 vCPUs (AMD EPYC).", "ωB97M-V single point of a molecule in our DFT code, with a search for lower electronic states (9 atoms): 128 s on 16 vCPUs (Intel Xeon).", "r²SCAN+rVV10 single point of the bulk crystal in our DFT code, with a search for lower electronic states (6 atoms): 4 s on 16 vCPUs (AMD EPYC).", "rev-vdW-DF2 single point of the bulk crystal in our DFT code, with a search for lower electronic states (6 atoms): 4 s on 16 vCPUs (AMD EPYC).", "RPBE single point of the bulk crystal in our DFT code, with a search for lower electronic states (6 atoms): 3 s on 16 vCPUs (AMD EPYC).", "HSE06-D3(BJ) single point of the bulk crystal in our DFT code, with a search for lower electronic states (6 atoms): 53 s on 16 vCPUs (AMD EPYC).", "ωB97M-V single point of the bulk crystal in our DFT code, with a search for lower electronic states (6 atoms): 18 s on one H200."]}